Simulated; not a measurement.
{"formula": "YFeO3", "space_group": "Pnma", "property": "the optical frequencies, with the atoms that move in each", "method": {"name": "lattice dynamics at Γ, starting from the crystal as relaxed in r²SCAN+D4", "program": "our DFT code", "run_in": "r²SCAN+D4", "as_run": ["Our DFT code calculated the vibrations at Γ from displacements in r²SCAN+D4, for the relaxed crystal, in its magnetic order."], "in_general": "The harmonic frequencies at the zone centre of the primitive cell are calculated in the ground state's own method and magnetic order, for a metal or an insulator. They leave out the longitudinal shift, anharmonicity and the rest of the zone, so they can't show that a crystal is stable. Against 15 or more crystals' measurements, r²SCAN's and HSE06's highest frequency was typically 2 or 3% off, more if soft. Our DFT code gives the force constants, or VASP the forces on displaced atoms, from which our own scripts take them. The scripts impose the crystal's symmetry and the acoustic sum rule, and find the modes."}, "notes": ["Our DFT code calculated the vibrations at Γ from displacements in r²SCAN+D4, for the relaxed crystal, in its magnetic order."], "values": {"lowest_optical_vibration_at_Γ_in_cm⁻¹": 96, "highest_vibration_at_Γ_without_the_longitudinal_shift_in_cm⁻¹": 630}, "structure": {"cell": {"a": 5.591, "b": 7.583, "c": 5.258}, "sites": [["Y", "4c", 0.0702, 0.25, 0.4809], ["Fe", "4a", 0, 0, 0], ["O", "4c", 0.4606, 0.25, 0.6114], ["O", "8d", 0.1953, 0.5572, 0.6925]], "relaxed_in": "r²SCAN+D4", "starting_structure": "a measured one from the Crystallography Open Database"}, "notes_on_the_results": {"notes": ["Optical vibrations at Γ in cm⁻¹, each with the element that has the largest share of its kinetic energy: 96 (63% Y), 120 (65% Y), 133 (62% Y), 145 (95% Y), 151 (95% Y), 159 (80% Fe), 163 (91% Y), 167 (60% Fe), 169 (43% O), 178 (77% Y), 179 (69% Y), 196 (89% Fe), 199 (46% Y), 208 (69% Fe), 216 (95% Y), 230 (61% O), 239 (55% O), 239 (61% Fe), 252 (76% Fe), 268 (81% O), 275 (77% O), 284 (69% Fe), 302 (74% Fe), 303 (86% Fe), 305 (58% O), 310 (50% O), 313 (95% O), 325 (91% O), 336 (92% O), 341 (99% O), 343 (87% O), 350 (42% Fe), 354 (81% O), 355 (94% O), 359 (97% O), 363 (62% Fe), 402 (100% O), 402 (82% O), 408 (100% O), 412 (98% O), 428 (86% O), 428 (96% O), 469 (100% O), 482 (95% O), 488 (98% O), 494 (98% O), 495 (100% O), 509 (98% O), 519 (98% O), 522 (96% O), 529 (98% O), 537 (85% O), 543 (100% O), 549 (97% O), 595 (96% O), 604 (100% O), 630 (100% O). In a polar crystal these are the transverse frequencies.", "Each element's frequency in cm⁻¹, if one of its atoms moved in every primitive cell, all in step, with the other atoms held, as a root mean square over sites and directions: Y 196, Fe 260 and O 423. The root mean square of all the frequencies at Γ, with the three acoustic ones as zero, is 359 cm⁻¹."]}, "run_times": {"this_calculation": ["Our DFT code, r²SCAN+D4 finite-difference Γ-point phonons with their ground state (20 atoms, 72 k-points, spin-polarised): 6.4 min on 16 vCPUs (AMD EPYC)."]}}